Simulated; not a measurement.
{"formula": "GaN", "space_group": "P6_3mc", "property": "point defect", "of": {"defect": "interstitial Cl"}, "method": {"name": "DD-RSH-CAM supercell at one k-point, with the atoms relaxed from where r²SCAN left them after a search in PBEsol, and corrected for its size, with r²SCAN's changes of energy in a larger supercell of 140 atoms", "program": "VASP 6.6.1, with our DFT code for the band gap and the permittivities, and pydefect 0.10.1 for the correction", "known_error": "This sort of defect wasn't checked systematically, but donors' levels deeper than 0.1 eV were 0.4 eV from measured ones on average, and anion vacancies' 0.2 eV; those tests had no larger supercell and no relaxation in the hybrid. This method failed a later check on impurities of many sorts, though it would have passed without the cases in Ge. It missed 6 of 24 measured levels, and we allowed at most a fifth. With each missed one put at a band edge, it was off by 19% of the gap on average, and a guess of mid-gap by 28%. That leaves out 82 more, which it hadn't settled or hadn't been run for. Of the 17 in hosts other than Ge it missed 3, and was off by 14%, against that guess's 25%."}, "notes": ["Charges from +1 to −1 were calculated, in a supercell of 72 atoms whose images lie 9.5 Å apart. There, at one mean-value k-point, away from Γ, VASP relaxed eleven defect structures with PBEsol, and then, with r²SCAN, the best at each charge that the defect held. A relaxation stops, often at its first step in the second functional, once it is predicted to gain under 4 meV more in the first or 8 meV in the second, and that gain is counted. One that runs out of steps may have up to 50 meV left. The size correction (after Kumagai and Oba) uses a static permittivity of 9.6 to 10.6 by axis.", "Only its likeliest places were calculated, so a lower one may have been missed. Only the nearest neighbours are listed, so longer bonds may be left out.", "The remaining notes are on the crystal's structure and ground state.", "The gap in r²SCAN is typically 20 to 30% too narrow, by our tests."], "caution": "Some of these results are doubtful; see the notes after them.", "structure": {"cell": {"a": 3.183, "c": 5.183}, "sites": [["Ga", "2b", "1/3", "2/3", 0], ["N", "2b", "1/3", "2/3", 0.3768]], "relaxed_in": "r²SCAN", "starting_structure": "a calculated one from the Materials Project"}, "values": {"host_band_gap_eV": 3.63, "stable_charges": [1, 0], "further_charges_may_be_stable": true, "transition_levels": [{"charges": "+1/0", "above_valence_band_eV": null, "below_conduction_band_eV": null}]}, "ground_state": {"method": "r²SCAN", "program": "our DFT code", "energy_above_hull_meV_per_atom": 0, "magnetic_order": "none"}, "notes_on_the_results": {"notes": ["VASP then relaxed the perfect cell and four of the defect's structures in DD-RSH-CAM, on the same lattice. The perfect cell's atoms hardly moved. The valence-band top is the perfect cell's highest level, moved by r²SCAN's step from its k-point to the true top, and the gap of 3.6 eV is DD-RSH-CAM's by our DFT code. DD-RSH-CAM's share of exact exchange falls from 100% at short range to 18% at long range, which is the inverse of the crystal's electronic permittivity, and is half way between at 0.3 Å.", "With r²SCAN, VASP also relaxed the states that are stable or nearly so in a larger supercell, of 140 atoms whose images lie 12.2 Å apart, and corrected them likewise. That changed their energies by −0.02 eV at +1 and +0.05 eV at 0. DD-RSH-CAM wasn't run in that cell, and its energies at those charges are given the same changes.", "As the Fermi level rises through the gap, the defect's charge goes from +1 to 0. (+1/0) isn't settled: at a charge of 0, the study in r²SCAN, with self-interaction taken out, traps its electron, and the hybrid binds it less than that study does, and by under 0.6 eV if at all, starting from a structure from that study. It isn't known whether the defect can turn negative.", "Counting from the valence-band top, the study from r²SCAN's energies, in HSE06's gap of 3.2 eV, has (+1/0) at 2.64 eV. That puts (+1/0) 0.56 eV below HSE06's conduction-band bottom. That study's energy at a charge of 0 isn't plain r²SCAN's, whose self-interaction tends to spread a carrier. The trapped electron's energy is taken from its orbital, as calculated in the same structure without that carrier. Not all of that study's levels are settled.", "At a charge of +1, it has 1 N at 1.65 Å, and one Ga atom has moved 1.0 Å away from it.", "The defect's own relaxation in DD-RSH-CAM gained 0.05 eV at +1 and 0.03 eV at −1. With self-interaction taken out, the study in r²SCAN traps an electron 0.56 eV from the conduction-band bottom, at a charge of 0. Methods can differ by half an eV or more on such a carrier, even on one structure.", "These further numbers aren't settled. A state at a charge of 0 isn't counted, since a carrier is bound less than in r²SCAN with its self-interaction taken out. If it is counted, then by DD-RSH-CAM's own states, at +1, 0 and −1, (+1/0) lies 0.24 eV below the conduction-band bottom.", "No starting structure put a second electron into the first one's distortion, so a state with two may lie lower than any here, which would deepen its level or add one.", "The functionals r²SCAN, HSE06 and DD-RSH-CAM agree that this defect can turn positive (a donor level), and that it is stable at a charge of +1 and 0. A level counts here however deep it is, and needn't dope the crystal. Further charges may be stable in each. No level has a value in two of them. These results aren't independent: each hybrid starts from r²SCAN's structures and spins and tries no other charge, and r²SCAN takes HSE06's band edges.", "Across a series of dopants between the atoms in this crystal, r²SCAN, HSE06 and DD-RSH-CAM mostly agree on the trend of the levels that all three give as values. Among 7 dopants, 11 pairs of those levels have the same charges and lie at least 5% of the gap apart in some functional, and all three put 10 of these pairs in the same order. That leaves out any level that one of them doesn't settle, on which they may agree less. On whether a dopant can turn positive, negative, both or neither anywhere in the gap, they agree for 10 of the 10 whose stable charges all three give."]}, "run_times": {"this_property": ["Our DFT code, r²SCAN DFPT permittivity and Born charges with their ground state (4 atoms, 486 k-points, further k-points of its own for the field's response): 12 s on 4 vCPUs (Intel Xeon).", "Our DFT code, RPA@r²SCAN dielectric matrix at one q-point with its ground state (4 atoms, 18 k-points, 408 empty bands, 150 eV screening cutoff): 4 s on 4 vCPUs (AMD EPYC).", "Our DFT code, DD-RSH-CAM single point (4 atoms, 245 k-points): 9 s on 16 vCPUs (AMD EPYC).", "Our DFT code, r²SCAN single point (4 atoms, 245 k-points): 5 s on 4 vCPUs (AMD EPYC).", "Our DFT code, HSE06 single point (4 atoms, 245 k-points): 9 s on 16 vCPUs (AMD EPYC).", "Our DFT code, r²SCAN single point with band energies (4 atoms, 486 k-points, bands at 4 k-points): 3 s on 4 vCPUs (AMD EPYC).", "Our DFT code, r²SCAN DFPT Γ-point phonons, permittivity and Born charges with their ground state (4 atoms, 486 k-points, further k-points of its own for the field's response): 17 s on 4 vCPUs (AMD EPYC).", "pydefect, finite-size charge corrections, 18 runs: 2 to 10 s each on 4 vCPUs (AMD EPYC), summing to 67 s.", "Its runs, timed or not, include those on the perfect crystal, and the semilocal search for the defect's structures."]}}